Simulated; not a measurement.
{"formula": "Na2AlSi3O8(OH)", "space_group": "P-1", "property": "spin–orbit splittings at the band edges", "method": {"name": "r²SCAN with spin–orbit coupling", "program": "dft", "known_error": "In our tests on 11 semiconductors with no atom heavier than tellurium, r²SCAN's split-off energies were typically 5% under the measured ones (in Carrier and Wei, arXiv:cond-mat/0403409), while its gaps are usually too narrow, and its spin splittings have had only one test against measurement (Sakano et al., arXiv:1205.3005)."}, "notes": ["The bands, and so the gap, were made self-consistent with spin–orbit coupling, with no atom moved.", "The crystal has an inversion, which with time reversal keeps every level twofold, so no band's spins are split.", "Coordinates of k are in the reciprocal axes of the conventional cell.", "The remaining notes are on the crystal's structure and ground state.", "The gap in r²SCAN is typically 20 to 30% too narrow, by our tests."], "structure": {"cell": {"a": 7.184, "b": 7.265, "c": 8.646, "alpha": 80.21, "beta": 79.17, "gamma": 64.34}, "sites": [["Na", "2i", 0.1151, 0.215, 0.0545], ["Na", "2i", 0.2615, 0.4132, 0.4429], ["Al", "2i", 0.4545, 0.8038, 0.8528], ["H", "2i", 0.0866, 0.4337, 0.7498], ["Si", "2i", 0.0823, 0.0941, 0.6939], ["Si", "2i", 0.3068, 0.9453, 0.3636], ["Si", "2i", 0.3934, 0.4021, 0.813], ["O", "2i", 0.0266, 0.331, 0.6472], ["O", "2i", 0.126, 0.9558, 0.269], ["O", "2i", 0.1397, 0.4997, 0.8195], ["O", "2i", 0.2018, 0.9977, 0.8502], ["O", "2i", 0.2309, 0.9543, 0.5504], ["O", "2i", 0.3649, 0.1334, 0.2869], ["O", "2i", 0.4567, 0.2371, 0.9653], ["O", "2i", 0.4771, 0.5764, 0.7958], ["O", "2i", 0.4942, 0.278, 0.6524]], "relaxed_in": "r²SCAN", "starting_structure": "a measured one from the Crystallography Open Database"}, "values": {"r²SCAN_gap_without_the_coupling_eV": 5.39, "r²SCAN_gap_with_the_coupling_eV": 5.39, "valence_top_at": "near k = (0.33, 0.08, 0.17)", "conduction_bottom_at": "Γ", "valence_spin_splitting_meV": 0, "valence_spin_splitting_coefficient_α_eV_Å": 0, "conduction_spin_splitting_meV": 0, "conduction_spin_splitting_coefficient_α_eV_Å": 0}, "ground_state": {"method": "r²SCAN", "program": "dft", "energy_above_hull_meV_per_atom": 0, "magnetic_order": "none"}, "notes_on_the_results": {"notes": ["Without the coupling, neither edge is a threefold level that lies clear of the other bands, so no split-off energy is given."]}, "run_times": {"this_property": ["r²SCAN+SOC single point with band energies (32 atoms, 36 k-points, with a search for the band edges over many further k-points): 28 s on 16 vCPUs (AMD EPYC)."]}}